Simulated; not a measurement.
{"title": "SiCl₂ leaving (*Ge)₂SiCl₂, on Si(100)-(2×1), with one Cl on each dimer atom (after 1 Cl₂)", "sort": "desorption of a product", "process": "chemical etching, by neutral molecules or atoms in a vacuum, with no ions, light or solvent", "equation": "(*Ge)₂SiCl₂ → the surface without it + SiCl₂(g)", "notation": "A star marks an atom that is bound to the rest of the solid, a dot a dangling bond, and (g) one molecule or atom in the gas.", "surface": "Si(100)-(2×1), with one Cl on each dimer atom. Ge took the place of three of the Si atoms that bind the reacting atom to the solid. The surface had already been through (*Ge)₂(*GeCl)SiCl + Cl₂(g) → (*Ge)₂SiCl₂ + *GeCl₂. Each earlier step gave the lowest such product that a search found, whatever its barrier.", "series": [{"series": "A surface atom desorbs with its end groups (the surface: Si(100)-(2×1), with one Cl on each dimer atom; the site: 1; the atom's end groups: Cl₂; the atom's bonds to the solid: 2; the earlier steps: 1 × Cl₂; what leaves with it: Cl₂)", "what_changes": "the atom's replaced neighbours", "here": "3 Ge"}, {"series": "A surface atom desorbs with its end groups (the surface: Si(100)-(2×1), with one X on each dimer atom; the site: 1; the atom's end groups: X₂; the atom's bonds to the solid: 2; the earlier steps: 1 × X₂; the atom's replaced neighbours: 3 Ge; what leaves with it: X₂)", "what_changes": "the halogen X", "here": "Cl"}], "method": {"slab": "The slab was cut from the bulk crystal, with 7 atomic layers and an H-capped back. The lowest 2 layers and their H are held. For this record DFT relaxed all but the 32 held atoms of the slab's 82 (Ge₃Si₅₃H₁₆Cl₁₀), in a periodic cell of 10.87 by 10.87 Å at 90° (1.18 nm²) that is 27.5 Å high.", "dft": "Plane-wave PAW DFT, with a cutoff of 510 eV (around which the plane waves fade out), a 2×2 mesh of k-points shifted from Γ by 0.5 and 0.5 of a step, Gaussian smearing of 0.01 eV and a dipole correction. Each gas is one molecule in a box, at the same cutoff. Structures were converged on r²SCAN+rVV10's own forces, to 0.03 eV/Å unless a doubt says otherwise, by our optimiser, in which a learned potential only chooses the next point. Each energy is then a single point with a search for lower electronic states, magnetic ones included. The values in HSE06-D3(BJ), rev-vdW-DF2 and RPBE are such single points on r²SCAN+rVV10's structures, and not those methods' own minima or saddles. RPBE has no dispersion term, so can put a state that dispersion binds, as it does a large adsorbed molecule, far too high.", "search": "Paths were searched with the potential PET-MAD (PET-MAD-S 1.6, learned from r²SCAN without spin), with D3(BJ) added. From 2 choices of reacting atoms it relaxed 96 poses with the bonds half made, tried to climb from 17 of them to saddles, and drove the bonds from 10 other starts, and found 9 paths, repeats included. The choices were of these sorts: directly; with its two neighbours drawn together. 2 of the lowest paths were then tried in DFT. The record gives the lowest, preferring those without side reactions. Each saddle has a negative curvature in DFT, and was followed down on both sides. A lower path, or another reaction altogether, may exist. Beside those counts, a second search from 37 new starts, with another learned potential, offered DFT no further path. The lowest product was also sought by a second search, from new starts.", "zero_point_terms": "They are harmonic, from the vibrations of 11 atoms at and around the reacting bonds, with all the others held."}, "known_errors": ["Against seven measured activation energies of eliminations from silanes, halodisilanes and germanes in the gas, r²SCAN+rVV10 with zero-point terms was off by 0.18 eV on average (8%), and missed our mark on the changes between like reactions (0.28 eV off, or about 100% of their mean size). On those molecules ωB97M-V (7%) and CCSD(T) (5%) met our marks. Taking SiF₂, SiCl₂, GeCl₂ or GeBr₂ out of a whole dimer on a perfect (100) terrace needed about twice the energy that their measured desorption temperatures imply (2.1 eV or 93% more, for an assumed prefactor of 10¹⁴ per second), which missed our mark, so a real face probably loses them by another route.", "In a random 44 steps with a whole barrier, a harder search from another seed moved that by a mean 0.04 eV (3%), and lowered no highest saddle by over 0.05 eV, but in two it found only a barrier 0.3 or 0.5 eV (5 or 48%) higher. Of eight with a partial or stray path, it lowered one by 1.05 eV (75% of those barriers' mean). Of 11 with no barrier, it gave a saddle in one. ", "Energies are electronic ones, extrapolated to no smearing, with no zero-point, thermal or entropy terms and no spin–orbit coupling. They hold for this slab and coverage, and the slab's size wasn't varied for this case.", "A surface that earlier steps prepared may not be in its lowest form. "], "doubts": ["Some of these results are doubtful; see the notes after them."], "reacting_bonds": {"mechanism_searched": "The reacting Si atom and its Cl₂ are drawn away from every atom that holds them.", "site_and_mechanism": "directly", "bonds_to_break": ["Si49–Ge41", "Si49–Ge48"]}, "outcome": "One saddle was found on the path. The step's largest rise is from the surface before the step to the products apart.", "values": [{"quantity": "barrier", "definition": "The energy of the saddle less that of the surface before the step.", "eV": {"r²SCAN+rVV10": 1.11, "HSE06-D3(BJ)": 1.17, "rev-vdW-DF2": 0.66, "RPBE": 0.01}, "agreement": "The slab's 3 methods with dispersion span 0.51 eV, or 46% of r²SCAN+rVV10's value.", "zero_point_term_to_add_eV": {"r²SCAN+rVV10": -0.06}}, {"quantity": "reverse barrier", "definition": "The energy of the saddle less that of the path's end.", "eV": {"r²SCAN+rVV10": 0.04, "HSE06-D3(BJ)": 0.0, "rev-vdW-DF2": 0.06, "RPBE": 0.44}, "agreement": "The slab's 3 methods with dispersion span 0.06 eV.", "zero_point_term_to_add_eV": {"r²SCAN+rVV10": 0.01}}, {"quantity": "largest rise", "definition": "Each method's own largest rise from one state to a later one, between the reactants and the products, among the states that it calculated. In r²SCAN+rVV10 it's from the surface before the step to the products apart.", "eV": {"r²SCAN+rVV10": 1.33, "HSE06-D3(BJ)": 1.54, "rev-vdW-DF2": 0.85, "RPBE": 0.01}, "agreement": "The slab's 3 methods with dispersion span 0.69 eV, or 52% of r²SCAN+rVV10's value.", "zero_point_term_to_add_eV": {"r²SCAN+rVV10": -0.09}}, {"quantity": "reaction energy", "definition": "The energy of the products apart less that of the surface before the step. It's negative where the step releases energy. The surface after is the lowest of 2 relaxed forms.", "eV": {"r²SCAN+rVV10": 1.33, "HSE06-D3(BJ)": 1.54, "rev-vdW-DF2": 0.85, "RPBE": -0.67}, "agreement": "The slab's 3 methods with dispersion agree on the sign, and span 0.69 eV, or 52% of r²SCAN+rVV10's value. RPBE, without dispersion, has the opposite sign to r²SCAN+rVV10.", "zero_point_term_to_add_eV": {"r²SCAN+rVV10": -0.09}}, {"quantity": "reaction energy before anything leaves", "definition": "The energy of the path's end less that of the surface before the step.", "eV": {"r²SCAN+rVV10": 1.07, "HSE06-D3(BJ)": 1.17, "rev-vdW-DF2": 0.6, "RPBE": -0.43}, "agreement": "The slab's 3 methods with dispersion agree on the sign, and span 0.57 eV, or 53% of r²SCAN+rVV10's value. RPBE, without dispersion, has the opposite sign to r²SCAN+rVV10.", "zero_point_term_to_add_eV": {"r²SCAN+rVV10": -0.07}}, {"quantity": "desorption energy of what leaves", "definition": "The energy of the products apart less that of the path's end. It includes the surface's relaxation afterwards, and no barrier to it was searched for.", "eV": {"r²SCAN+rVV10": 0.26, "HSE06-D3(BJ)": 0.38, "rev-vdW-DF2": 0.25, "RPBE": -0.24}, "agreement": "The slab's 3 methods with dispersion agree on the sign, and span 0.13 eV, or 50% of r²SCAN+rVV10's value. RPBE, without dispersion, has the opposite sign to r²SCAN+rVV10.", "zero_point_term_to_add_eV": {"r²SCAN+rVV10": -0.01}}], "rate_constants": {"about": "log₁₀ of rates in s⁻¹ over one saddle at one site, by harmonic transition-state theory. Each takes its method's energies, and r²SCAN+rVV10's quantum vibrations of the atoms that the zero-point terms cover, with those under 50 cm⁻¹ raised to that. The spread is that of the methods with dispersion. It isn't the whole error, since tunnelling, other paths, anharmonic motion and the other atoms' entropy are left out. None is given where a barrier is too low for the theory, or from a molecule that the method binds by under 3kT. They haven't been checked against measurements, and aren't rates of growth or etching.", "tables": [{"of": "From the surface before the step over the saddle. The products lie above this saddle, so the whole step can be far slower.", "rates": [{"celsius": 25, "log10_per_second": {"r²SCAN+rVV10": -4.0, "HSE06-D3(BJ)": -5.0, "rev-vdW-DF2": 3.5, "RPBE": null}, "spread_in_decades": 8.5}, {"celsius": 250, "log10_per_second": {"r²SCAN+rVV10": 3.9, "HSE06-D3(BJ)": 3.3, "rev-vdW-DF2": 8.2, "RPBE": null}, "spread_in_decades": 4.9}, {"celsius": 600, "log10_per_second": {"r²SCAN+rVV10": 8.2, "HSE06-D3(BJ)": 7.8, "rev-vdW-DF2": 10.7, "RPBE": null}, "spread_in_decades": 2.9}]}, {"of": "Backwards from the path's end over the saddle.", "rates": [{"celsius": 25, "log10_per_second": {"r²SCAN+rVV10": 10.7, "HSE06-D3(BJ)": null, "rev-vdW-DF2": 10.3, "RPBE": null}}, {"celsius": 250, "log10_per_second": {"r²SCAN+rVV10": 11.0, "HSE06-D3(BJ)": null, "rev-vdW-DF2": 10.8, "RPBE": null}}, {"celsius": 600, "log10_per_second": {"r²SCAN+rVV10": 11.2, "HSE06-D3(BJ)": null, "rev-vdW-DF2": 11.0, "RPBE": null}}]}]}, "notes": ["A separate search over sites and conformers found no product of this equation alone that lies more than 0.05 eV below this path's."], "states": {"about": "All of these are r²SCAN+rVV10's, unless a key names another method. An atom's number is its place in the cell, and a bonded neighbour is any atom within about 1.3 times the sum of the covalent radii, which at a saddle can be a mere contact. Energies count from the surface before the step, with any arriving gas far away. An imaginary wavenumber is from DFT's curvature along a direction that the optimiser's model gave, so its size is a lower limit. Bader's charges are left out where their basins were doubtful, and on a slab with covalent bonds between like atoms, where their signs can mislead. Löwdin's are on another scale, and are too positive by the electrons that their orbitals miss, as their mean shows. A slab's gap and edges are those of the whole thin slab at its k-points, surface states and underside included, so they aren't the material's own. Those points omit Γ, so they can overstate even the slab's gap, and serve only to compare states. Where a molecule has no bound empty level, its LUMO is a state of its box. The dipole is the whole cell's, and is positive where its positive end is on top.", "in_order": [{"state": "the surface before the step", "is": "a minimum", "energy_eV": 0.0, "lengths_Å": {"Si49–Ge41": 2.38, "Si49–Ge48": 2.46}, "bonded_neighbours_Å": {"Ge41": "Si34 2.37, Si49 2.38, Si50 2.41, Si37 2.42", "Ge48": "Si36 2.39, Si56 2.41, Si49 2.46, Si33 2.47", "Si49": "Cl73 2.03, Cl81 2.12, Ge41 2.38, Ge48 2.46"}, "loewdin_charges_e": {"Ge41": -0.14, "Ge48": -0.1, "Si49": 0.69, "mean of all atoms": 0.04}, "gap_eV": {"r²SCAN+rVV10": 1.53, "HSE06-D3(BJ)": 1.98}, "band_edges_from_the_vacuum_eV": {"r²SCAN+rVV10": {"highest_filled": -6.2, "lowest_empty": -4.66}, "HSE06-D3(BJ)": {"highest_filled": -6.52, "lowest_empty": -4.54}}, "dipole_e_Å": -0.68}, {"state": "the path's start", "is": "a minimum", "energy_eV": 0.0, "lengths_Å": {"Si49–Ge41": 2.38, "Si49–Ge48": 2.46}}, {"state": "the saddle", "is": "a saddle", "energy_eV": 1.11, "lengths_Å": {"Si49–Ge41": 3.59, "Si49–Ge48": 4.39}, "imaginary_wavenumber_per_cm": 29, "bonded_neighbours_Å": {"Ge41": "Si37 2.42, Si34 2.43, Si50 2.50", "Ge48": "Si36 2.41, Si33 2.42, Si56 2.50", "Si49": "Cl81 2.08, Cl73 2.09, Cl82 2.66"}, "loewdin_charges_e": {"Ge41": -0.05, "Ge48": -0.07, "Si49": 0.54, "mean of all atoms": 0.04}, "gap_eV": {"r²SCAN+rVV10": 0.79, "HSE06-D3(BJ)": 1.14}, "dipole_e_Å": -0.81}, {"state": "the path's end", "is": "a minimum", "energy_eV": 1.07, "lengths_Å": {"Si49–Ge41": 4.74, "Si49–Ge48": 5.05}, "bonded_neighbours_Å": {"Ge41": "Si37 2.41, Si34 2.42, Si50 2.52", "Ge48": "Si36 2.41, Si33 2.42, Si56 2.51", "Si49": "Cl81 2.08, Cl73 2.09"}, "loewdin_charges_e": {"Ge41": -0.04, "Ge48": -0.04, "Si49": 0.55, "mean of all atoms": 0.04}, "gap_eV": {"r²SCAN+rVV10": 0.88, "HSE06-D3(BJ)": 1.28}, "dipole_e_Å": -0.85}, {"state": "the surface after the step", "is": "a minimum", "bonded_neighbours_Å": {"Ge41": "Si37 2.41, Si34 2.42, Si50 2.51", "Ge48": "Si36 2.41, Si33 2.42, Si56 2.51"}, "loewdin_charges_e": {"Ge41": -0.04, "Ge48": -0.04, "mean of all atoms": 0.04}, "gap_eV": {"r²SCAN+rVV10": 0.87, "HSE06-D3(BJ)": 1.28}, "band_edges_from_the_vacuum_eV": {"r²SCAN+rVV10": {"highest_filled": -6.32, "lowest_empty": -5.44}, "HSE06-D3(BJ)": {"highest_filled": -6.64, "lowest_empty": -5.36}}, "dipole_e_Å": -0.69}, {"state": "the leaving gas", "is": "a molecule of SiCl₂", "bonded_neighbours_Å": {"Si49": "Cl81 2.08, Cl73 2.08"}, "loewdin_charges_e": {"Si49": 0.6, "mean of all atoms": 0.06}, "homo_lumo_gap_eV": {"r²SCAN+rVV10": 3.3, "HSE06-D3(BJ)": 4.12}}]}, "structures": {"about": "Positions in Å of the reacting groups and the atoms that hold them, with the vacuum along +z. The minima and saddles are r²SCAN+rVV10's. The slab is periodic in its plane, so two bonded atoms may be printed a cell apart.", "the path's start": "Si33 0.05 5.40 12.52; Si34 2.67 8.23 12.35; Si36 2.80 2.68 12.29; Si37 5.36 5.47 12.31; Ge41 4.09 6.95 13.75; Ge48 1.57 4.00 13.86; Si49 2.97 5.47 15.24; Si50 6.00 7.79 14.96; Si56 0.56 2.14 15.01; Cl73 1.51 5.95 16.57; Cl81 4.64 5.44 16.54; Cl82 3.48 2.73 16.47", "the saddle": "Si33 0.01 5.44 12.44; Si34 2.71 8.14 12.46; Si36 2.75 2.77 12.27; Si37 5.36 5.43 12.29; Ge41 3.88 6.54 13.86; Ge48 1.65 4.28 13.79; Si49 3.53 5.96 17.39; Si50 5.86 7.61 14.95; Si56 0.63 2.33 14.97; Cl73 1.79 5.38 18.38; Cl81 4.96 5.62 18.85; Cl82 3.78 3.51 16.41", "the path's end": "Si33 0.00 5.46 12.43; Si34 2.70 8.15 12.44; Si36 2.76 2.77 12.25; Si37 5.38 5.40 12.26; Ge41 3.85 6.49 13.77; Ge48 1.67 4.30 13.76; Si49 2.68 6.14 18.35; Si50 5.80 7.51 14.98; Si56 0.65 2.37 14.98; Cl73 0.97 5.59 19.42; Cl81 4.17 5.79 19.75; Cl82 4.11 4.01 16.32"}, "notes_on_the_results": {"doubts": ["The layer is crowded, with a Cl of the reacting atom 2.96 Å from another atom's, and the energies include that strain or its relief.", "At the saddle none of the step's own bonds is clearly forming or breaking: each is either well beyond a bond's length or little changed by the unstable mode, in which Si49 moves most. So it's either a very loose saddle or that of another motion on the way, such as a group's turning. Values that rest on it are this path's, and a better path may lie lower."]}, "run_times": ["r²SCAN+rVV10 relaxation, with the learned potential PET-MAD choosing the steps, 8 runs (79 to 82 atoms): 31 to 162 s each on 16 vCPUs (AMD EPYC, Intel Xeon).", "r²SCAN+rVV10 single point, with a search for lower electronic states, 12 runs (79 to 82 atoms): 71 to 241 s each on 16 vCPUs (AMD EPYC).", "search for the lowest product with the learned potential PET-MAD and D3(BJ), 2 runs (82 atoms): 71 to 282 s each on 16 vCPUs (AMD EPYC).", "r²SCAN+rVV10 relaxation of a molecule in the DFT code, with the learned potential PET-MAD choosing the steps, 2 runs (2 to 3 atoms): 10 to 13 s each on 8 vCPUs (AMD EPYC).", "r²SCAN+rVV10 single point of a molecule in the DFT code, with a search for lower electronic states, 2 runs (2 to 3 atoms): 13 to 45 s each on 8 vCPUs (AMD EPYC).", "relaxations with the learned potential PET-MAD and D3(BJ) (82 atoms): 190 s on 8 vCPUs (AMD EPYC).", "search for the step's paths with the learned potential PET-MAD and D3(BJ) (82 atoms): 2,254 s on 16 vCPUs (AMD EPYC).", "starts for a second search with the learned potential PET-MAD and D3(BJ) (82 atoms): 188 s on 8 vCPUs (AMD EPYC).", "searches for saddles and their ends with a learned potential, and not DFT (82 atoms): 65 s on one shared H100.", "r²SCAN+rVV10 search for saddles and their ends in the DFT code, with the learned potential PET-MAD choosing the steps (82 atoms): 1,187 s on 16 vCPUs (AMD EPYC).", "first guesses at the step's saddles with the learned potential PET-MAD and D3(BJ) (82 atoms): 170 s on 16 vCPUs (Intel Xeon).", "relaxations with a learned potential, and not DFT (79 atoms): 5 s on one shared H100.", "checks of the proposed structures with the learned potential PET-MAD and D3(BJ) (82 atoms): 27 s on 8 vCPUs (AMD EPYC).", "rev-vdW-DF2 single point of a molecule in the DFT code, with a search for lower electronic states (3 atoms): 12 s on 8 vCPUs (AMD EPYC).", "RPBE single point of a molecule in the DFT code, with a search for lower electronic states (3 atoms): 6 s on 8 vCPUs (AMD EPYC).", "HSE06-D3(BJ) single point of a molecule in the DFT code, with a search for lower electronic states (3 atoms): 13 s on 8 vCPUs (AMD EPYC).", "rev-vdW-DF2 single point, with a search for lower electronic states (82 atoms): 57 s on 16 vCPUs (AMD EPYC).", "RPBE single point, with a search for lower electronic states (82 atoms): 30 s on 16 vCPUs (AMD EPYC).", "HSE06-D3(BJ) single point, with a search for lower electronic states (82 atoms): 15 s on one H200.", "rev-vdW-DF2 single points on 3 structures in the DFT code, with a search for lower electronic states (82 atoms): 292 s on 16 vCPUs (Intel Xeon).", "RPBE single points on 3 structures in the DFT code, with a search for lower electronic states (82 atoms): 181 s on 16 vCPUs (AMD EPYC).", "HSE06-D3(BJ) single points on 3 structures in the DFT code, with a search for lower electronic states (82 atoms): 41 s on one H100.", "r²SCAN+rVV10 force constants by finite differences in the DFT code, 4 runs (79 to 82 atoms): 444 to 654 s each on 16 vCPUs (AMD EPYC, Intel Xeon).", "r²SCAN+rVV10 force constants by finite differences in the DFT code (3 atoms): 36 s on 8 vCPUs (AMD EPYC)."]}